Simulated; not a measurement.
{"formula": "LaMnNiGe2", "space_group": "I-4m2", "property": "surface energy and work function", "of": {"face": "(1 0 3)", "terminations": ["half a plane of Mn, with Ge at 0.34 Å beneath it as cut", "half a plane of Mn, with Ni at 1.34 Å beneath it as cut"]}, "method": {"name": "r²SCAN on a slab", "program": "dft", "known_error": "In our r²SCAN tests on four faces of Fe and Ni, work functions were 0.25 to 1.0 eV too low, and Fe's mean surface energy matched measurement; other magnets' are untested."}, "notes": ["The slab was started in the crystal's magnetic order, and no other was tried at the face.", "The surface stress is rough: in our test on one face of a metal, it went from 0.8 to 1.9 N/m with the mesh and the thickness.", "The moments are sizes, for each element's outermost atoms, however deep those lie. Each is within a sphere whose radius is about 0.4 of its atom's shortest bond, so a change in that bond at the face changes the value by that alone.", "The cut leaves half of one plane on each side, and a face that ends in a whole plane can have very different values.", "The cut breaks 11.6 La–Ge (3.25 Å), 8.7 La–Mn (3.34 Å), 8.7 La–Ni (3.34 Å), 5.8 Mn–Ge (2.47 Å), 5.8 Mn–Ni (2.97 Å), 2.9 Ge–Ge (2.61 Å) and 2.9 Ni–Ge (2.47 Å) bonds per nm², for the two new faces together.", "The slab's two sides differ, so its energy and stress are their means, and any pair of numbers is in the order of the terminations.", "The slab is bare and stoichiometric. A learned potential (PET-OMat) chose its cut and starting positions, from which r²SCAN relaxed it, with its middle held. A reconstruction may have been missed, and no other thickness was tried.", "The remaining notes are on the crystal's structure and ground state.", "r²SCAN can give a metal moments that are too large, or that the real one lacks, and can choose the wrong order."], "caution": "Some of these results are doubtful; see the notes after them.", "values": {"mean_surface_energy_J_per_m2": 1.18, "work_function_eV": [3.63, 3.54], "mean_tensile_surface_stress_averaged_over_directions_N_per_m": 1.5, "outer_atoms_move_out_from_slab_middle_A": [{"Mn": -0.18}, {"Mn": -0.36}], "moment_within_spheres_of_topmost_atoms_μB": [{"Mn": 3.85, "Ni": 0.11}, {"Mn": 4.16, "Ni": 0.08}], "their_moment_within_spheres_in_the_crystal_μB": [{"Mn": 3.65, "Ni": 0.32}, {"Mn": 3.65, "Ni": 0.32}]}, "structure": {"cell": {"a": 4.207, "c": 10.397}, "sites": [["La", "2a", 0, 0, 0], ["Mn", "2c", 0, 0.5, 0.25], ["Ni", "2d", 0, 0.5, 0.75], ["Ge", "4e", 0, 0, 0.3743]], "relaxed_in": "r²SCAN", "starting_structure": "a calculated one from the Alexandria database", "slab": {"atoms": 40, "thickness_A": 10.7, "surface_cell": {"a": 8.41, "b": 8.44, "gamma": 104.4}}}, "ground_state": {"method": "r²SCAN", "program": "dft", "energy_above_hull_meV_per_atom": 19, "magnetic_order": "ferromagnetic"}, "notes_on_the_results": {"notes": ["Relaxing forms new Mn–Mn bonds of 2.47 Å.", "It moves Mn atoms by up to 2.8 Å, so the values are of a face that has rearranged, and may no longer end as it was cut.", "Another cut of this face gives 1.08 J/m², as the mean of its two sides."]}, "run_times": {"this_property": ["The learned potential PET-OMat, first guess at the structure, which DFT may not use (5 atoms): 8 s on 4 vCPUs (AMD EPYC).", "The learned potential PET-OMat, screening and relaxations of candidate slabs, 3 runs (at most 96 atoms): from 36 s (1 face) to 2.9 min (13 faces) on 16 vCPUs, summing to 4.2 min.", "r²SCAN relaxation in a fixed cell, 6 runs (spin-polarised, cell with vacuum): from 60 s (10 atoms, 81 k-points, 5 steps) to 8.2 min (40 atoms, 25 k-points, 5 steps) on 16 vCPUs, summing to 17 min.", "r²SCAN single point, 11 runs (spin-polarised): from 43 s (10 atoms, 169 k-points, cell with vacuum) to 9.2 min (40 atoms, 49 k-points, cell with vacuum) on 16 vCPUs (Intel Xeon), summing to 35 min.", "r²SCAN single point (5 atoms, 13×13×13 k-mesh, spin-polarised): 71 s on 4 vCPUs (Intel Xeon).", "Together these used 15 vCPU-hours.", "These runs were for 6 cuts of its faces together."]}}